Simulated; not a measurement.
{"series": "Loss of Me from MH2Me as a radical, in the gas", "what_changes": "the central atom, M", "about": "These values are gathered from the members' own records, and the series may have further members that aren't given here. A pair of members is compared in the methods that have both. The methods disagree on it if two put it in opposite orders, each by more than any stated margin, and it's otherwise too close to tell if one is within that margin. Signs are counted likewise. A percentage is null where the mean size is within the margin. Agreement between methods doesn't show that they're right.", "quantities": [{"quantity": "the reaction's enthalpy at 298 K, in kJ/mol", "methods_and_checks": ["Single points, in Gaussian bases, on PBE0-D3(BJ) structures, with shared vibrational and spin–orbit terms. CCSD(T) is in a triple-zeta basis, with MP2's correction to quadruple zeta. A member may never have been made. The check that follows covers only the members that are marked as within it. On 36 measured main-group bond enthalpies (nearly all to H, halogens or alkyls, and none of them to Ga or In), ωB97M-V is off by a mean of 10 kJ/mol (3.1%), and passes the marks that were set beforehand."], "members": [{"member": "BH2Me", "ωB97M-V": 450.5, "PBE0-D3(BJ)": 436.0, "r²SCAN-D4": 415.6, "ωB97M(2)": 446.3, "CCSD(T)": 435.4}, {"member": "AlH2Me", "ωB97M-V": 354.3, "PBE0-D3(BJ)": 331.4, "r²SCAN-D4": 318.8, "ωB97M(2)": 350.1, "CCSD(T)": 341.9}, {"member": "GaH2Me", "ωB97M-V": 317.1, "PBE0-D3(BJ)": 308.5, "r²SCAN-D4": 294.3, "ωB97M(2)": 322.0, "CCSD(T)": 319.3}, {"member": "InH2Me", "ωB97M-V": 272.5, "PBE0-D3(BJ)": 260.9, "r²SCAN-D4": 244.0, "ωB97M(2)": 273.7, "CCSD(T)": 268.7}, {"member": "PH2Me", "note": "It's within the check.", "ωB97M-V": 304.6, "PBE0-D3(BJ)": 295.0, "r²SCAN-D4": 274.9, "ωB97M(2)": 305.2, "CCSD(T)": 294.0}, {"member": "AsH2Me", "note": "It's within the check.", "ωB97M-V": 261.8, "PBE0-D3(BJ)": 260.4, "r²SCAN-D4": 243.1, "ωB97M(2)": 269.5, "CCSD(T)": 260.8}, {"member": "SbH2Me", "note": "It's within the check.", "ωB97M-V": 237.4, "PBE0-D3(BJ)": 235.1, "r²SCAN-D4": 217.9, "ωB97M(2)": 243.6, "CCSD(T)": 236.5}, {"member": "BiH2Me", "ωB97M-V": 202.8, "PBE0-D3(BJ)": 202.2, "r²SCAN-D4": 185.7, "ωB97M(2)": 208.4, "CCSD(T)": 203.8}], "agreement": {"margin": 4.0, "all methods": {"on_each_member's_sign": {"agree": 8, "disagree": 0}, "on_each_pair's_order": {"agree": 27, "disagree": 0, "too_close_to_tell": 1}}, "PBE0-D3(BJ) against ωB97M-V": {"on_each_member's_sign": {"agree": 8, "disagree": 0}, "on_each_pair's_order": {"agree": 27, "disagree": 0, "too_close_to_tell": 1}, "mean_difference": -8.94, "mean_absolute_difference_as_percent_of_the_mean_size": 3.0, "mean_absolute_difference_in_changes_between_members_as_percent_of_their_mean_size": 10.0}, "r²SCAN-D4 against ωB97M-V": {"on_each_member's_sign": {"agree": 8, "disagree": 0}, "on_each_pair's_order": {"agree": 27, "disagree": 0, "too_close_to_tell": 1}, "mean_difference": -25.8, "mean_absolute_difference_as_percent_of_the_mean_size": 8.6, "mean_absolute_difference_in_changes_between_members_as_percent_of_their_mean_size": 9.8}, "ωB97M(2) against ωB97M-V": {"on_each_member's_sign": {"agree": 8, "disagree": 0}, "on_each_pair's_order": {"agree": 28, "disagree": 0}, "mean_difference": 2.22, "mean_absolute_difference_as_percent_of_the_mean_size": 1.4, "mean_absolute_difference_in_changes_between_members_as_percent_of_their_mean_size": 6.1}, "CCSD(T) against ωB97M-V": {"on_each_member's_sign": {"agree": 8, "disagree": 0}, "on_each_pair's_order": {"agree": 28, "disagree": 0}, "mean_difference": -5.08, "mean_absolute_difference_as_percent_of_the_mean_size": 2.0, "mean_absolute_difference_in_changes_between_members_as_percent_of_their_mean_size": 8.7}}}, {"quantity": "the length of the bond that breaks, in Å", "methods_and_checks": ["Relaxed in PBE0-D3(BJ), in the DFT code. On 33 measured gas-phase bond lengths, PBE0-D3(BJ) is off by a mean of 0.009 Å (0.5%), and passes the marks that were set beforehand."], "members": [{"member": "BH2Me", "PBE0-D3(BJ)": 1.548}, {"member": "AlH2Me", "PBE0-D3(BJ)": 1.949}, {"member": "GaH2Me", "PBE0-D3(BJ)": 1.954}, {"member": "InH2Me", "PBE0-D3(BJ)": 2.153}, {"member": "PH2Me", "PBE0-D3(BJ)": 1.85}, {"member": "AsH2Me", "PBE0-D3(BJ)": 1.971}, {"member": "SbH2Me", "PBE0-D3(BJ)": 2.161}, {"member": "BiH2Me", "PBE0-D3(BJ)": 2.255}]}]}